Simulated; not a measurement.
{"formula": "SnSiP", "space_group": "Cmcm", "property": "Bader charges", "method": {"name": "r²SCAN+rVV10, with Bader's analysis of the density", "program": "our DFT code", "known_error": "In our tests on over 100 crystals, our DFT code's and VASP's mean charges of an element differed by 0.01 e in the median, and by about 0.3 e at most, in perchlorates, where our DFT code's match a calculation with all the electrons."}, "notes": ["A Bader charge is not an oxidation state: in a salt it's usually smaller, and in an alloy it also counts how the atoms share the space.", "Our own script averages the atoms' charges, and gives any maximum of the density on a bond between two like atoms of a non-metal or metalloid to those atoms.", "Electrons between the atoms, as in an electride, count as an atom's unless the density has a maximum there.", "The values leave out spin–orbit coupling."], "values": {"mean_charges_e": {"Sn": 0.39, "Si": 1.05, "P": -1.44}, "mean_basin_volumes_Å3": {"Sn": 26.8, "Si": 14.7, "P": 26.7}}, "structure": {"cell": {"a": 3.484, "b": 18.958, "c": 4.129}, "sites": [["Sn", "4c", 0, 0.1958, 0.25], ["Si", "4c", 0, 0.4683, 0.25], ["P", "4c", 0, 0.8939, 0.25]], "relaxed_in": "r²SCAN+rVV10", "starting_structure": "a calculated one from the Alexandria database"}, "ground_state": {"method": "r²SCAN+rVV10", "program": "our DFT code", "energy_above_hull_meV_per_atom": 74, "magnetic_order": "none"}, "run_times": {"this_property": ["Our DFT code, r²SCAN+rVV10 single point with Bader charges (6 atoms, 630 k-points): 22 s on 4 vCPUs (AMD EPYC)."]}}